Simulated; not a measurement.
{"formula": "Rb3TlPu2O9", "space_group": "P-3m1", "property": "magnetic ground state among collinear orders", "method": {"name": "r²SCAN", "program": "dft", "known_error": "On compounds of Ce, Yb and the actinides in our tests, it told rightly whether a magnet has a net moment or is an antiferromagnet in 29 of 41, and gave moments to 30 of 43 that have no magnetic order."}, "notes": ["The moments are spins alone, and a site's is that within a sphere whose radius is about 0.4 of its atom's shortest bond.", "A label such as O2 counts that element's sites, in the structure's order.", "The values with spin–orbit coupling rest on a further run, with no atom moved and the spins started along c. All the others leave it out. A small change in an actinide's spin doesn't show that the coupling matters little.", "A partly filled 5f shell has several states in r²SCAN, and a calculation can end in one that is up to 0.1 eV per atom above the lowest, with another gap and another ranking of the magnetic orders.", "The moments on plutonium are the spins alone, without the orbital moment, which opposes the spin and is usually as large or larger. The real moments on plutonium, and their order, may be quite different, or they may vanish.", "r²SCAN puts the filled 5f levels of plutonium too high and the empty ones too low, so the real gap may be much wider than r²SCAN's, as it was by 1.5 to 2 eV in our tests of three dioxides.", "With spin–orbit coupling a gap in r²SCAN is usually too narrow, so it needn't be nearer the real one than the gap without."], "caution": "Some of these results are doubtful; see the notes after them.", "structure": {"cell": {"a": 6.191, "c": 7.788}, "sites": [["Rb", "1a", 0, 0, 0], ["Rb", "2d", "1/3", "2/3", 0.3474], ["Tl", "1b", 0, 0, 0.5], ["Pu", "2d", "1/3", "2/3", 0.8506], ["O", "3e", 0.5, 0, 0], ["O", "6i", 0.1874, 0.8126, 0.7074]], "relaxed_in": "r²SCAN", "starting_structure": "a calculated one from the Alexandria database"}, "values": {"magnetic_order": "antiferromagnetic", "kind_of_order_is_decided_in_this_method": false, "net_moment_μB_per_formula_unit": 0.0, "site_moments_μB": {"Pu": [1.29, -1.29], "O2": [0.1, -0.1]}, "with_spin_orbit": {"sizes_of_spin_moments_μB": {"Pu": 1.18}}, "without_it_on_the_same_k_points": {"sizes_of_spin_moments_μB": {"Pu": 1.29}}, "list_of_orders": [{"order": "the ground state's order (spins opposed in all of the Pu–Pu pairs at 4.26 Å and all at 6.55 Å)", "energy_meV_per_magnetic_atom": -38}, {"order": "spins opposed in 2/3 of the Pu–Pu pairs at 4.26 Å and 1/3 at 6.55 Å", "energy_meV_per_magnetic_atom": -29}, {"order": "spins opposed in all of the Pu–Pu pairs at 4.26 Å and none at 6.55 Å", "energy_meV_per_magnetic_atom": -24}, {"order": "spins opposed in 2/3 of the Pu–Pu pairs at 4.26 Å and 2/3 at 6.55 Å", "energy_meV_per_magnetic_atom": -22}, {"order": "parallel spins", "energy_meV_per_magnetic_atom": 0}]}, "ground_state": {"method": "r²SCAN", "program": "dft", "energy_above_hull_meV_per_atom": 87}, "notes_on_the_results": {"notes": ["By their coarse meshes of k-points, the list's energies can be several meV off.", "The magnetic order is undecided, since a last start reached a state below the one that is given, and no other orders were tried there. Spins are opposed in all of the Pu–Pu pairs at 4.26 Å. The spins form alternating (001) layers, 2.3 to 5.5 Å apart. The pairs that O bridges at over 140° are Pu–O–Pu at 4.26 Å (180°), all opposed.", "This is the lowest state, but for one that is told of below, found from ten collinear starts. The list's distances and energies, per Pu, are from rougher runs with fewer k-points, on the structure relaxed from parallel spins. With the two compared states relaxed and with the full k-points, this state lies 39 meV per Pu below parallel spins. The list leaves out further states, from −21 up.", "Relaxed from the opposed order's symmetrised structure, with the net moment held at 4 μB in the primitive cell, the crystal reaches a state with parallel spins that lies 30 meV per Pu below the state that is given. That shifts atoms by up to 0.23 Å, and the gain includes any tilts or other moves that come with it."]}}